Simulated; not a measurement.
{"formula": "RuS2", "space_group": "Pa-3", "property": "relaxed structure and ground state", "method": {"name": "LDA", "program": "dft", "in_general": "The crystal is relaxed with density functional theory in a plane-wave PAW code, using LDA, the local density approximation, with spin. DFT starts from a learned potential's guess (PET-MAD or PET-OMat) where that lies near the starting structure, and from the starting structure too where the guess goes far. A few collinear magnetic orders are tried wherever a moment survives, and the relaxation keeps the starting symmetry unless such an order lowers it. All this is at 0 K, for perfectly ordered crystals, without zero-point energy, spin–orbit coupling, a Hubbard U or long-range dispersion forces.", "caveats": ["Its PAW files were made for PBE, and in tests two programs' LDA formation energies typically differed by 0.01 eV per atom, and by 0.02 in oxides."]}, "values": {"volume_Å3_per_atom": 14.24, "density_g_per_cm3": 6.42, "formation_energy_eV_per_atom": -0.774, "band_gap_eV": 0.45, "least_direct_gap_eV": 0.74, "magnetic_order": "none"}, "structure": {"cell": {"a": 5.55}, "sites": [["Ru", "4a", 0, 0, 0], ["S", "8c", 0.3862, 0.3862, 0.3862]], "relaxed_in": "LDA", "starting_structure": "a measured one from the Crystallography Open Database", "before_relaxation": {"space_group": "Pa-3", "cell": {"a": 5.611}, "sites": [["Ru", "4a", 0, 0, 0], ["S", "8c", 0.3883, 0.3883, 0.3883]]}}, "measured": ["Measured at an unlisted temperature: a = 5.611 Å (Lutz et al., Acta Crystallographica C, 1990; COD 9016356). The relaxed volume is 3.2% smaller. In the measured cell, the relaxed fractional coordinates put every atom within 0.02 Å of its measured place."], "notes_on_the_results": {"notes": ["Relaxed RuS₂: space group Pa-3, 12 atoms in the primitive cell, 14.24 Å³ per atom, 6.42 g/cm³", "Neighbours: Ru has 6 S at 2.32 Å [RuS₆ octahedron, angles 86 to 94°]. S has 1 S at 2.19 Å and 3 Ru at 2.32 Å. The shortest Ru–Ru distance is 3.92 Å.", "Formation energy: −0.774 eV per atom, from hcp Ru (space group P6_3/mmc) and orthorhombic S₈ (space group Fddd).", "Magnetism: no moments survive from a start with parallel spins.", "Band gap (LDA): 0.45 eV, indirect, from a point near k = (0.45, 0, 0) to Γ. The least direct gap is 0.74 eV, at Γ. Here k is in the reciprocal axes of the conventional cell."]}, "run_times": {"this_calculation": ["LDA single point, 3 runs (12 atoms): from 2 s (250 k-points) to 8 s (54 k-points, spin-polarised) on 4 vCPUs, summing to 15 s.", "LDA relaxation (12 atoms, 108 k-points, 4 steps): 11 s on 4 vCPUs (Intel Xeon).", "LDA single point with band energies, 3 runs (12 atoms, 128 k-points): from 2 s (bands at 7 k-points) to 5 s (bands at 13 k-points) on 4 vCPUs, summing to 12 s.", "Together these used 2.5 vCPU-minutes."]}}